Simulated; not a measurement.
{"formula": "Cu2RuO5", "space_group": "P4mm", "property": "pair of antisites", "of": {"defect": "Cu and Ru on each other's sites", "charge": 0}, "method": {"name": "r²SCAN+rVV10 supercell, relaxed in a fixed cell", "program": "dft", "known_error": "It wasn't checked against measurement; in our tests larger cells changed it by up to 0.52 eV, and may change it by more where the two atoms aren't neighbours or leave their sites."}, "notes": ["Only the neutral defect was calculated, though in a crystal with a gap a charged one may cost less.", "The remaining notes are on the crystal's structure and ground state.", "r²SCAN binds monovalent Cu in oxides too weakly against divalent Cu and the metal, by about 0.1 eV for each Cu atom in our test against measurement. So it makes Cu₂O unstable against CuO and Cu, though the real one is stable.", "Without a U, the gap in r²SCAN+rVV10 of a compound with moments on an open d shell can be several times too narrow.", "r²SCAN+rVV10 can choose the wrong magnetic order, or give one to a crystal that really has none."], "values": {"energy_to_exchange_two_nearby_atoms_eV": null}, "structure": {"cell": {"a": 5.375, "c": 4.867}, "sites": [["Cu", "2c", 0.5, 0, 0], ["Ru", "1a", 0, 0, 0.1896], ["O", "1a", 0, 0, 0.5296], ["O", "4d", 0.2285, 0.2285, 0.0364]], "relaxed_in": "r²SCAN+rVV10", "starting_structure": "a calculated one from the Alexandria database"}, "ground_state": {"method": "r²SCAN+rVV10", "program": "dft", "energy_above_hull_meV_per_atom": 179, "magnetic_order": "antiferromagnetic"}, "notes_on_the_results": {"notes": ["Its energy isn't settled. The relaxation of one of its forms didn't finish, and that may lie lower than the rest. Of the 26 atoms over 5.1 Å away, it moves 26 by more than the 0.5 Å that is allowed. The largest such move is O's 1.43 Å, so the supercell may be too small for it, or the crystal unstable. The crystal itself has a lower form, into which the defect lets it relax. With both atoms back on their own sites, the supercell of 64 atoms relaxes to 14 meV per atom under the crystal, or 0.91 eV in all. There O has moved furthest, by 1.35 Å, and to within 0.1 Å the space group is Amm2. In a supercell of 64 atoms that repeats every 10.7 Å, the calculation gave 2.20 eV for the exchange of Cu–Ru (2.84 Å). The swap is set against the supercell relaxed without it, which lies 0.91 eV under the undistorted crystal. A lone swap's energy in this crystal may be very different, so nothing here counts as a value. A learned potential (PET-OMat) finds the crystal itself ready to distort, as DFT does, so DFT started from the undistorted crystal. Other minima weren't looked for, and one may be lower.", "The remaining notes are on the crystal's structure and ground state.", "The crystal's relaxation began in space group Cm with 8 atoms in the primitive cell, and ended within 0.03 Å of the higher symmetry of space group P4mm."]}, "run_times": {"this_property": ["The learned potential PET-OMat, relaxations of a supercell with an antisite pair (64 atoms, 2 defect positions): 59 s on 16 vCPUs (AMD EPYC).", "r²SCAN+rVV10 relaxation in a fixed cell, with its SCF unconverged (64 atoms, 12 k-points, spin-polarised, 6 steps): 48 min on 16 vCPUs (Intel Xeon).", "r²SCAN+rVV10 relaxation in a fixed cell, unfinished (64 atoms, 12 k-points, spin-polarised): 5.0 h on 32 vCPUs (Intel Xeon).", "r²SCAN+rVV10 relaxation in a fixed cell, 3 runs (64 atoms, 12 k-points, spin-polarised): from 3.7 min (9 steps) to 19 min (32 steps) on 16 vCPUs (Intel Xeon), summing to 28 min.", "r²SCAN+rVV10 single point, 9 runs (spin-polarised): from 9 s (8 atoms, 96 k-points) to 6.3 min (64 atoms, 48 k-points) on 16 vCPUs, summing to 21 min.", "Together these used 186 vCPU-hours.", "Its runs, timed or not, include those on the perfect crystal."]}}